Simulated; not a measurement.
{"formula": "Ba4Zn3Al", "space_group": "Pmm2", "property": "surface energy and work function", "of": {"face": "(0 1 1)", "terminations": ["2 Ba, with ZnAl at 1.52 Å beneath it as cut", "2 Ba, with 2 Zn at 1.51 Å beneath it as cut"]}, "method": {"name": "r²SCAN on a slab", "program": "dft", "known_error": "In our r²SCAN tests, work functions were 0.2 eV too low on average and up to 0.7 (37 faces of 16 crystals), and five elements' mean surface energies within 21% of measurement; compounds' are untested."}, "notes": ["Those differ slightly, which adds to the error of any difference between the runs, and can by itself fail a check.", "The surface stress is rough: in our test on one face of a metal, it went from 0.8 to 1.9 N/m with the mesh and the thickness.", "The slab's two sides differ, so its energy and stress are their means, and any pair of numbers is in the order of the terminations.", "The slab is bare and stoichiometric. A learned potential (PET-OMat) chose its cut and starting positions, from which r²SCAN relaxed it, with its middle held. A reconstruction may have been missed, and no other thickness was tried."], "structure": {"cell": {"a": 4.672, "b": 5.423, "c": 11.156}, "sites": [["Ba", "1a", 0, 0, 0], ["Ba", "1b", 0, 0.5, 0.4967], ["Ba", "1c", 0.5, 0, 0.3064], ["Ba", "1d", 0.5, 0.5, 0.7954], ["Zn", "1a", 0, 0, 0.6854], ["Zn", "1b", 0, 0.5, 0.1924], ["Zn", "1c", 0.5, 0, 0.6108], ["Al", "1d", 0.5, 0.5, 0.1124]], "relaxed_in": "r²SCAN", "starting_structure": "a calculated one from the Alexandria database", "slab": {"atoms": 24, "thickness_A": 14.6, "surface_cell": {"a": 4.67, "b": 12.4, "gamma": 90.0}}}, "values": {"mean_surface_energy_J_per_m2": 0.52, "work_function_eV": [1.92, 1.89], "mean_tensile_surface_stress_averaged_over_directions_N_per_m": 0.6, "outer_atoms_move_out_from_slab_middle_A": [{"Ba": {"least": -0.13, "greatest": -0.01}}, {"Ba": -0.12}]}, "ground_state": {"method": "r²SCAN", "program": "dft", "energy_above_hull_meV_per_atom": 11, "magnetic_order": "none"}, "notes_on_the_results": {"notes": ["The cut breaks 15.5 Ba–Zn (3.40 to 3.80 Å), 13.8 Ba–Ba (4.07 to 4.24 Å) and 5.2 Ba–Al (3.47 to 3.79 Å) bonds per nm², for the two new faces together.", "Another cut of this face gives 0.6 J/m², as the mean of its two sides."]}, "run_times": {"this_property": ["The learned potential PET-OMat, first guess at the structure, which DFT may not use (8 atoms): 10 s on 4 vCPUs (AMD EPYC).", "The learned potential PET-OMat, screening and relaxations of candidate slabs, 3 runs (at most 112 atoms): from 25 s (1 face) to 2.3 min (12 faces) on 16 vCPUs, summing to 3.9 min.", "r²SCAN relaxation in a fixed cell, 2 runs (8 atoms, 56 k-points, cell with vacuum, 4 steps): 2.3 to 2.4 min each on 4 vCPUs (AMD EPYC).", "r²SCAN single point, 2 runs (8 atoms, 120 k-points, cell with vacuum): 75 to 86 s each on 4 vCPUs (Intel Xeon).", "r²SCAN single point (8 atoms, 720 k-points): 22 s on 16 vCPUs (AMD EPYC).", "r²SCAN single point (8 atoms, 840 k-points): 1.9 min on 4 vCPUs (Intel Xeon 6975P-C).", "r²SCAN relaxation in a fixed cell, 3 runs (24 atoms, cell with vacuum): from 22 s (24 k-points, 4 steps) to 1.9 min (32 k-points, 6 steps) on 16 vCPUs, summing to 3.4 min.", "r²SCAN single point, 4 runs: from 20 s (8 atoms, 720 k-points) to 80 s (24 atoms, 60 k-points, cell with vacuum) on 16 vCPUs, summing to 2.6 min.", "Together these used 3.4 vCPU-hours.", "These runs were for 5 cuts of its faces together."]}}